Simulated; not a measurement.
{"formula": "BaZnGaF7", "space_group": "P2_1/c", "property": "point defect", "of": {"defect": "Ga vacancy"}, "method": {"name": "r²SCAN supercell at one k-point, searched from several starting structures in PBEsol, corrected for its size, and set against HSE06's band edges", "program": "VASP 6.6.1, with our DFT code for the band edges and the permittivity, and pydefect 0.10.1 for the correction"}, "notes": ["Charges from +1 to −3 were calculated, in a supercell of 80 atoms whose images lie 10.1 Å apart. There, at one mean-value k-point, away from Γ, VASP relaxed 51 defect structures with PBEsol, and then, with r²SCAN, the best at each charge that the defect held. A relaxation stops, often at its first step in the second functional, once it is predicted to gain under 4 meV more in the first or 8 meV in the second, and that gain is counted. One that runs out of steps may have up to 50 meV left. The size correction (after Kumagai and Oba) uses a static permittivity of 8.1 to 10.3 by axis.", "The remaining notes are on the crystal's structure and ground state.", "The gap of a halide in r²SCAN is typically 25 to 35% too narrow, by our tests."], "caution": "Some of these results are doubtful; see the notes after them.", "structure": {"cell": {"a": 5.381, "b": 10.792, "c": 9.053, "beta": 94.91}, "sites": [["Ba", "4e", 0.2221, 0.1682, 0.0406], ["Zn", "4e", 0.1825, 0.5631, 0.1145], ["Ga", "4e", 0.31, 0.6204, 0.7388], ["F", "4e", 0.0152, 0.5209, 0.7254], ["F", "4e", 0.1106, 0.7329, 0.2096], ["F", "4e", 0.1509, 0.095, 0.5018], ["F", "4e", 0.2886, 0.5919, 0.5304], ["F", "4e", 0.3327, 0.6511, 0.9431], ["F", "4e", 0.4007, 0.2112, 0.7798], ["F", "4e", 0.4997, 0.5294, 0.2376]], "relaxed_in": "r²SCAN", "starting_structure": "a measured one from the Crystallography Open Database"}, "values": {"stable_charges": null, "transition_levels": null, "formation_energy_with_fermi_level_at_valence_band_top_eV": null, "formation_energy_with_fermi_level_in_mid_gap_eV": null}, "ground_state": {"method": "r²SCAN", "program": "our DFT code", "energy_above_hull_meV_per_atom": 0, "magnetic_order": "none"}, "notes_on_the_results": {"notes": ["The band edges are HSE06's, by our DFT code, 7.4 eV apart. Aligned by the mean electrostatic potential, HSE06's valence-band top lies 1.32 eV below r²SCAN's, and its conduction-band bottom 0.46 eV above r²SCAN's, whose gap is 5.62 eV with the supercell's settings. Unless it is said below, a deep level stays put while those edges move, so its depth changes by that edge's shift.", "The defect's levels aren't settled, since at a charge of 0 a run didn't finish or didn't settle.", "The study goes on without counting those runs of the defect, so none of the numbers below is settled. As the Fermi level rises through the gap, the defect's charge goes from 0 to −1, then −2, then −3. (0/−1) isn't settled: at a charge of 0, a state that holds its hole may be missing. (−1/−2) isn't settled: at a charge of −1, a further hole may well be held like the one before it, but this method can't show by how much. (−2/−3) lies 3.79 eV above the valence-band top and 3.62 eV below the conduction-band bottom: its hole traps itself on a pair of F that were 3.03 Å apart. That comes from the closed shell's own orbital, counted from the band edge, which avoids the self-interaction that spreads such a carrier. This level moves with that edge, so HSE06's shift is no part of its depth. It isn't known whether the defect can turn positive.", "At a charge of −3, its 6 nearest F (at first 1.86 to 1.92 Å away) move by 0.2 to 0.5 Å outwards. At a charge of −2 the defect has the trapped hole. It is shared by two F, which close from 3.03 to 2.02 Å and hold 62% and 34% of its orbital.", "Formation energy, not settled: 0.31 eV with the Fermi level in mid-gap (7.21 eV or less at the valence-band top and −10.71 eV at the conduction-band bottom), under the conditions of growth that favour the defect most, with a chemical potential, counted from the element at 0 K, of −8.69 eV for Ga, in equilibrium with F₂ gas at 1000 K and 1 bar, solid BaGaF₅ from the Materials Project and solid Ba₂Zn₇F₁₈ from the Materials Project. Under the conditions that favour it least, it costs 8.69 eV more. Where the energy is below zero, the defect would form until it had moved the Fermi level.", "At a charge of −2 the defect can capture an electron from the conduction-band bottom, which frees 3.62 eV. Its luminescence isn't settled, since its levels aren't, so these numbers are only for information. The atoms then move, by 6.0 amu^½ Å in mass-weighted distance, and give 2.33 eV to phonons, so the emission peaks at 1.28 eV. Of that relaxation, 0.47 eV is the correction for the cell's size, mostly for the ions' polarisation beyond it. The motion and its forces are only those within the cell. By the forces that set off that motion, the phonons' mean energy is 48 meV, and so the Huang–Rhys factor is 48. That makes the band 0.79 eV wide at half its height in the cold, and 0.92 eV at 300 K. The two states' parabolas cross 0.18 eV up, which is the classical barrier to capture without light. Any error in HSE06's gap passes into these energies.", "At a charge of +1, 0 and −1 at least one starting structure didn't settle, or rearranged the whole cell, and is left out. At a charge of −1 or above, the vacancy's holes can bond the anions around it in many ways. So further starting structures brought those anions together, or moved one towards the empty site. The most promising new structures, if any, were also relaxed in r²SCAN, and count where it finds them clearly lower. A still lower one isn't ruled out.", "These further numbers aren't settled. States at a charge of +1, 0 and −1 aren't counted, since this method can't put a further, loosely held hole on the same footing as the trapped first one. If they are counted, then by r²SCAN's own states, at +1, 0, −1, −2 and −3, without the trapped one, the metastable (0/−1) lies 0.47 eV above the valence-band top, (+1/−1) lies 0.87 eV above the valence-band top and (−1/−2) lies 2.15 eV above the valence-band top. A carrier in a wide orbital is counted from its band edge there, and moves with it from r²SCAN to HSE06. The energy of so spread a hole depends on the cell. At its one k-point, the perfect crystal's highest filled level lies 0.01 eV below the valence-band top."], "on_the_method": {"known_error": "This sort of defect wasn't checked systematically, but donors' levels deeper than 0.1 eV were 0.4 eV from measured ones on average, and anion vacancies' 0.6 eV; formation energies were 0.5 eV off for Schottky and Frenkel pairs, nearly all in halides, and a like calculation of neutral oxygen vacancies was 0.8 eV off."}}, "run_times": {"this_property": ["Our DFT code, r²SCAN single point (40 atoms, 24 k-points): 7 s on 16 vCPUs (AMD EPYC 9R45).", "Our DFT code, HSE06 single point with band energies (40 atoms, 12 k-points, bands at 1 k-point): 6.2 min on 16 vCPUs (Intel Xeon).", "Our DFT code, r²SCAN single point with band energies (40 atoms, 40 k-points, bands at 4 k-points): 14 s on 16 vCPUs (AMD EPYC).", "Our DFT code, r²SCAN DFPT Γ-point phonons, permittivity and Born charges with their ground state (40 atoms, 24 k-points, further k-points of its own for the field's response): 2.0 min on 16 vCPUs (AMD EPYC).", "pydefect, finite-size charge corrections, 57 runs: 2 to 4 s each on 4 vCPUs, summing to 3.0 min.", "Its runs, timed or not, include those on the perfect crystal, and any on an element, but not those behind its hull of competing phases."]}}